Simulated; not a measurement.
{"material": "Na(110) on Ti-ended Ti₅Si₃(0001) (Mn₅Si₃ structure)", "family": "metal films on silicides and a germanide", "design": {"metal": "Na(110)", "substrate": "Ti5Si3(0001):Ti"}, "interface": "Na(110) on Ti-ended Ti₅Si₃(0001) (Mn₅Si₃ structure)", "metal_structure": "bcc", "model": "A clean film on a clean face, at 0 K. It is strained to a common cell with at least six of its atoms to a layer, and never to a smaller one or a multiple of that, even where the two lattices match, so it usually meets the face at many different sites. The work of adhesion is the work to part them, or twice the metal's surface energy if that is less. The contact angle follows from it by the Young–Dupré equation.", "method": "r²SCAN+rVV10 with PAW at 450 eV, in the DFT code. The learned potential PET-MAD searched for the face's reconstruction and the film's placing, and DFT relaxed the lowest that it found, with the ceramic's lower half held and the film's outer layers rigid. There is no dipole correction. Each material's crystal and surface energy, and an insulator's band edges, were calculated once beforehand, and aren't among this design's timed runs.", "check_against_measurements": {"summary": "No measurement of wetting was found for these crystals, so the values are unchecked. On insulating oxides and halides, the same method's changes were 0.73 J/m² off, against 0.84 for predicting none.", "properties": {}}, "warnings": ["This face's ending names its highest atoms, or an ionic crystal's highest cation, which needn't make up its whole outer plane."], "caution": "Some of these results are doubtful; see the notes after them.", "work_of_adhesion_J_per_m2": 0.53, "work_to_part_J_per_m2": 1.06, "work_to_part_before_sides_relax_J_per_m2": 1.13, "work_to_part_by_PET_MAD_J_per_m2": 0.88, "given_back_as_sides_relax_J_per_m2": {"film": 0.06, "ceramic": 0.01}, "contact_angle_degrees": 0, "metal_surface_energy_J_per_m2": 0.26, "ceramic_surface_energy_mean_of_both_faces_J_per_m2": 2.35, "first_layer_above_highest_ceramic_atom_angstrom": 2.12, "first_layer_to_nearest_ceramic_atom": {"Na–Ti": {"least_angstrom": 3.13, "mean_angstrom": 3.2, "film_atoms": 12, "film_atoms_near_the_least": 12, "near_means_within_angstrom": 0.35}, "Na–Si": {"least_angstrom": 3.23, "mean_angstrom": 3.59, "film_atoms": 12, "film_atoms_near_the_least": 6, "near_means_within_angstrom": 0.35}}, "in_the_top_angstrom_of_a_cell_of_the_bare_face": "2 Ti", "area_angstrom2": 143.5, "film_principal_strains": [0.0194, -0.0636], "angle_as_laid_between_film_shortest_in_plane_bond_and_face_shortest_repeat_degrees": 0.0, "k_mesh": [4, 2, 1], "crystals": ["Ti₅Si₃ is indexed in P63/mcm, with a = 7.432 Å, c = 5.100 Å, as DFT relaxed it. It started from the Crystallography Open Database's entry 1541130, which PET-MAD relaxed first."], "structure_relaxed_by_PET_MAD": {"cell_angstrom": [[-3.716, 6.436, 0.0], [-14.864, -12.872, 0.0], [0.0, 0.0, 31.258]], "elements": ["Ti", "Ti", "Ti", "Ti", "Ti", "Ti", "Ti", "Ti", "Ti", "Si", "Si", "Si", "Si", "Si", "Si", "Si", "Si", "Si", "Ti", "Ti", "Ti", "Ti", "Ti", "Ti", "Ti", "Ti", "Ti", "Ti", "Ti", "Ti", "Ti", "Ti", "Ti", "Si", "Si", "Si", "Si", "Si", "Si", "Si", "Si", "Si", "Ti", "Ti", "Ti", "Ti", "Ti", "Ti", "Ti", "Ti", "Ti", "Ti", "Ti", "Ti", "Ti", "Ti", "Ti", "Si", "Si", "Si", "Si", "Si", "Si", "Si", "Si", "Si", "Ti", "Ti", "Ti", "Ti", "Ti", "Ti", "Ti", "Ti", "Ti", "Ti", "Ti", "Ti", "Ti", "Ti", "Ti", "Si", "Si", "Si", "Si", "Si", "Si", "Si", "Si", "Si", "Ti", "Ti", "Ti", "Ti", "Ti", "Ti", "Na", "Na", "Na", "Na", "Na", "Na", "Na", "Na", "Na", "Na", "Na", "Na", "Na", "Na", "Na", "Na", "Na", "Na", "Na", "Na", "Na", "Na", "Na", "Na", "Na", "Na", "Na", "Na", "Na", "Na", "Na", "Na", "Na", "Na", "Na", "Na", "Na", "Na", "Na", "Na", "Na", "Na", "Na", "Na", "Na", "Na", "Na", "Na"], "positions_angstrom": [[-16.707, -6.435, 5.673], [-5.559, 0.001, 5.673], [-9.275, -6.435, 5.673], [-12.084, -8.059, 5.672], [-4.653, 4.814, 5.672], [-8.369, -1.622, 5.672], [-12.084, -4.812, 5.672], [-15.8, -11.248, 5.672], [-8.368, 1.624, 5.672], [-14.02, -6.435, 5.5], [-2.872, 0.001, 5.5], [-10.304, 0.001, 5.5], [-13.426, -10.383, 5.5], [-5.994, 2.489, 5.5], [-9.71, -3.947, 5.5], [-13.426, -2.487, 5.503], [-17.142, -8.924, 5.503], [-5.994, -2.487, 5.503], [-14.863, -4.291, 6.614], [-3.716, 2.146, 6.614], [-7.431, -4.291, 6.614], [-14.862, -8.58, 6.614], [-3.714, -2.144, 6.614], [-11.146, -2.144, 6.614], [-12.982, -6.435, 8.087], [-1.835, 0.001, 8.087], [-9.267, 0.001, 8.087], [-13.945, -11.282, 8.088], [-6.514, 1.591, 8.088], [-10.23, -4.845, 8.088], [-10.229, -8.026, 8.089], [-17.661, -8.026, 8.089], [-6.513, -1.59, 8.089], [-15.634, -6.436, 8.052], [-4.486, 0.0, 8.052], [-8.202, -6.436, 8.052], [-12.62, -8.986, 8.053], [-5.188, 3.886, 8.053], [-8.904, -2.55, 8.053], [-12.62, -3.885, 8.052], [-16.336, -10.321, 8.052], [-5.188, -3.885, 8.052], [-14.864, -8.581, 9.327], [-3.716, -2.145, 9.327], [-11.148, -2.145, 9.327], [-14.864, -4.291, 9.327], [-3.716, 2.145, 9.327], [-7.432, -4.291, 9.327], [-16.719, -6.432, 10.624], [-5.577, 0.001, 10.612], [-9.283, -6.441, 10.615], [-12.069, -8.042, 10.609], [-4.644, 4.836, 10.624], [-8.358, -1.616, 10.615], [-12.072, -4.833, 10.618], [-0.929, 1.616, 10.614], [-8.354, 1.602, 10.626], [-14.069, -6.436, 10.604], [-2.928, 0.008, 10.605], [-10.349, -0.004, 10.623], [-13.397, -10.334, 10.607], [-5.968, 2.537, 10.631], [-9.683, -3.908, 10.62], [-13.394, -2.539, 10.597], [-2.253, 3.911, 10.626], [-5.966, -2.54, 10.596], [-14.858, -4.293, 11.942], [-3.71, 2.162, 11.951], [-7.427, -4.296, 11.944], [-14.859, -8.575, 11.947], [-3.722, -2.129, 11.941], [-11.143, -2.15, 11.948], [-13.003, -6.431, 13.051], [-1.864, 0.006, 13.038], [-9.273, -0.003, 13.099], [-13.918, -11.254, 13.047], [-6.508, 1.619, 13.122], [-10.212, -4.841, 13.086], [-10.198, -8.052, 13.022], [-2.79, 4.837, 13.109], [-6.5, -1.595, 13.008], [-15.643, -6.434, 13.284], [-4.508, 0.027, 13.239], [-8.207, -6.443, 13.269], [-12.596, -8.956, 13.236], [-5.196, 3.911, 13.283], [-8.883, -2.551, 13.268], [-12.607, -3.906, 13.257], [-1.454, 2.542, 13.26], [-5.183, -3.886, 13.236], [-14.828, -8.596, 14.471], [-3.776, -2.096, 14.452], [-11.142, -2.169, 14.468], [-14.87, -4.255, 14.461], [-3.701, 2.16, 14.465], [-7.397, -4.307, 14.472], [-10.952, -0.266, 16.919], [-13.264, 2.426, 16.865], [-14.945, -0.552, 15.765], [-16.79, -3.21, 17.041], [-18.985, -5.763, 15.82], [-20.276, -8.835, 16.771], [-23.217, -10.847, 16.445], [-12.911, -3.492, 16.917], [-15.05, -6.391, 16.872], [-20.674, -2.806, 16.908], [-23.162, -6.233, 16.73], [-26.044, -7.769, 15.961], [-8.57, -0.985, 19.632], [-10.559, 2.22, 19.552], [-12.822, -0.482, 19.784], [-14.778, -3.385, 19.91], [-17.121, -5.954, 19.69], [-19.032, -8.738, 19.972], [-21.199, -11.361, 19.68], [-14.547, 2.882, 19.98], [-16.472, -0.035, 19.609], [-18.799, -2.634, 19.918], [-20.864, -5.522, 19.535], [-23.058, -8.233, 19.603], [-10.559, -0.762, 22.781], [-12.417, 2.456, 22.781], [-14.585, -0.226, 22.781], [-16.752, -2.908, 22.781], [-18.92, -5.589, 22.781], [-21.087, -8.271, 22.781], [-23.255, -10.953, 22.781], [-12.727, -3.444, 22.781], [-14.894, -6.126, 22.781], [-20.778, -2.371, 22.781], [-22.945, -5.053, 22.781], [-25.113, -7.735, 22.781], [-8.546, -1.03, 25.758], [-10.404, 2.188, 25.758], [-12.572, -0.494, 25.758], [-14.739, -3.176, 25.758], [-16.907, -5.858, 25.758], [-19.075, -8.539, 25.758], [-21.242, -11.221, 25.758], [-14.43, 2.724, 25.758], [-16.597, 0.042, 25.758], [-18.765, -2.64, 25.758], [-20.933, -5.321, 25.758], [-23.1, -8.003, 25.758]]}, "structure_relaxed_by_DFT": {"cell_angstrom": [[-3.716, 6.436, 0.0], [-14.864, -12.872, 0.0], [0.0, 0.0, 31.258]], "elements": ["Ti", "Ti", "Ti", "Ti", "Ti", "Ti", "Ti", "Ti", "Ti", "Si", "Si", "Si", "Si", "Si", "Si", "Si", "Si", "Si", "Ti", "Ti", "Ti", "Ti", "Ti", "Ti", "Ti", "Ti", "Ti", "Ti", "Ti", "Ti", "Ti", "Ti", "Ti", "Si", "Si", "Si", "Si", "Si", "Si", "Si", "Si", "Si", "Ti", "Ti", "Ti", "Ti", "Ti", "Ti", "Ti", "Ti", "Ti", "Ti", "Ti", "Ti", "Ti", "Ti", "Ti", "Si", "Si", "Si", "Si", "Si", "Si", "Si", "Si", "Si", "Ti", "Ti", "Ti", "Ti", "Ti", "Ti", "Ti", "Ti", "Ti", "Ti", "Ti", "Ti", "Ti", "Ti", "Ti", "Si", "Si", "Si", "Si", "Si", "Si", "Si", "Si", "Si", "Ti", "Ti", "Ti", "Ti", "Ti", "Ti", "Na", "Na", "Na", "Na", "Na", "Na", "Na", "Na", "Na", "Na", "Na", "Na", "Na", "Na", "Na", "Na", "Na", "Na", "Na", "Na", "Na", "Na", "Na", "Na", "Na", "Na", "Na", "Na", "Na", "Na", "Na", "Na", "Na", "Na", "Na", "Na", "Na", "Na", "Na", "Na", "Na", "Na", "Na", "Na", "Na", "Na", "Na", "Na"], "positions_angstrom": [[-16.707, -6.435, 5.673], [-5.559, 0.001, 5.673], [-9.275, -6.435, 5.673], [-12.084, -8.059, 5.672], [-4.653, 4.814, 5.672], [-8.369, -1.622, 5.672], [-12.084, -4.812, 5.672], [-15.8, -11.248, 5.672], [-8.368, 1.624, 5.672], [-14.02, -6.435, 5.5], [-2.872, 0.001, 5.5], [-10.304, 0.001, 5.5], [-13.426, -10.383, 5.5], [-5.994, 2.489, 5.5], [-9.71, -3.947, 5.5], [-13.426, -2.487, 5.503], [-17.142, -8.924, 5.503], [-5.994, -2.487, 5.503], [-14.863, -4.291, 6.614], [-3.716, 2.146, 6.614], [-7.431, -4.291, 6.614], [-14.862, -8.58, 6.614], [-3.714, -2.144, 6.614], [-11.146, -2.144, 6.614], [-12.982, -6.435, 8.087], [-1.835, 0.001, 8.087], [-9.267, 0.001, 8.087], [-13.945, -11.282, 8.088], [-6.514, 1.591, 8.088], [-10.23, -4.845, 8.088], [-10.229, -8.026, 8.089], [-17.661, -8.026, 8.089], [-6.513, -1.59, 8.089], [-15.634, -6.436, 8.052], [-4.486, 0.0, 8.052], [-8.202, -6.436, 8.052], [-12.62, -8.986, 8.053], [-5.188, 3.886, 8.053], [-8.904, -2.55, 8.053], [-12.62, -3.885, 8.052], [-16.336, -10.321, 8.052], [-5.188, -3.885, 8.052], [-14.864, -8.581, 9.327], [-3.716, -2.145, 9.327], [-11.148, -2.145, 9.327], [-14.864, -4.291, 9.327], [-3.716, 2.145, 9.327], [-7.432, -4.291, 9.327], [-16.721, -6.432, 10.603], [-5.58, 0.001, 10.596], [-9.288, -6.442, 10.596], [-12.068, -8.04, 10.59], [-4.644, 4.836, 10.602], [-8.356, -1.614, 10.594], [-12.072, -4.833, 10.598], [-0.926, 1.611, 10.59], [-8.354, 1.6, 10.601], [-14.069, -6.436, 10.589], [-2.926, 0.007, 10.589], [-10.35, -0.005, 10.606], [-13.398, -10.335, 10.59], [-5.97, 2.534, 10.611], [-9.684, -3.911, 10.601], [-13.396, -2.537, 10.588], [-2.254, 3.91, 10.608], [-5.967, -2.538, 10.584], [-14.86, -4.293, 11.931], [-3.711, 2.16, 11.934], [-7.429, -4.3, 11.927], [-14.86, -8.577, 11.932], [-3.718, -2.135, 11.925], [-11.138, -2.155, 11.935], [-13.005, -6.431, 13.013], [-1.863, 0.003, 13.002], [-9.279, -0.003, 13.055], [-13.915, -11.251, 13.009], [-6.508, 1.618, 13.076], [-10.211, -4.837, 13.045], [-10.204, -8.055, 13.001], [-2.784, 4.825, 13.068], [-6.492, -1.598, 12.98], [-15.646, -6.438, 13.274], [-4.504, 0.024, 13.227], [-8.213, -6.45, 13.252], [-12.599, -8.953, 13.23], [-5.19, 3.911, 13.268], [-8.872, -2.547, 13.251], [-12.607, -3.906, 13.251], [-1.448, 2.528, 13.244], [-5.183, -3.891, 13.223], [-14.841, -8.605, 14.436], [-3.763, -2.105, 14.412], [-11.124, -2.173, 14.436], [-14.878, -4.261, 14.43], [-3.694, 2.165, 14.431], [-7.407, -4.321, 14.438], [-11.018, -0.249, 16.902], [-13.26, 2.484, 16.891], [-14.956, -0.402, 15.777], [-16.765, -3.165, 16.987], [-18.881, -5.842, 15.801], [-20.274, -8.885, 16.744], [-23.242, -10.88, 16.378], [-12.946, -3.44, 16.883], [-15.078, -6.401, 16.822], [-20.632, -2.891, 16.928], [-23.202, -6.273, 16.647], [-26.149, -7.754, 15.941], [-8.592, -0.993, 19.632], [-10.559, 2.209, 19.534], [-12.828, -0.484, 19.784], [-14.775, -3.385, 19.895], [-17.11, -5.931, 19.677], [-19.019, -8.724, 19.96], [-21.182, -11.375, 19.656], [-14.561, 2.848, 19.966], [-16.482, -0.038, 19.58], [-18.786, -2.623, 19.904], [-20.876, -5.524, 19.486], [-23.055, -8.253, 19.574], [-10.566, -0.762, 22.782], [-12.424, 2.456, 22.782], [-14.591, -0.226, 22.782], [-16.759, -2.907, 22.782], [-18.926, -5.589, 22.782], [-21.094, -8.271, 22.782], [-23.262, -10.952, 22.782], [-12.733, -3.444, 22.782], [-14.901, -6.125, 22.782], [-20.784, -2.371, 22.782], [-22.952, -5.053, 22.782], [-25.12, -7.734, 22.782], [-8.553, -1.03, 25.758], [-10.411, 2.188, 25.758], [-12.578, -0.494, 25.758], [-14.746, -3.175, 25.758], [-16.914, -5.857, 25.758], [-19.081, -8.539, 25.758], [-21.249, -11.221, 25.758], [-14.436, 2.724, 25.758], [-16.604, 0.043, 25.758], [-18.772, -2.639, 25.758], [-20.939, -5.321, 25.758], [-23.107, -8.002, 25.758]]}, "work_of_adhesion_is_capped": "The calculated work to part is larger than the metal's own work of cohesion, so the work of adhesion is the latter. The work to part is the interface's, and a margin of under about 0.1 J/m² doesn't settle which would break first.", "notes_on_the_results": {"warnings": ["The first layer's atoms have moved sideways against one another by 0.6 Å in rms, so that layer has turned or rearranged under the rest of the film, and the results are for that structure. In PET-MAD this placing takes 0.88 J/m² to part, against a median of 0.87 for all 16."]}, "run_times": ["search of a film's placings with PET-MAD (144 atoms): 96 s on 16 vCPUs (AMD EPYC).", "r²SCAN+rVV10 relaxation of a slab, 5 runs (48 to 144 atoms): 36 to 378 s each on 16 vCPUs (AMD EPYC, Intel Xeon)."]}